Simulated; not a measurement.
{"fragment": "Si", "formula": "Si", "face": "PtSi(011)", "about": "Part of a network of reactions for the thermal atomic layer deposition of PtSi on itself. The slab was cut from the crystal at rev-vdW-DF2's lattice (a = 5.657, b = 3.626, c = 5.967 Å), and is 8.2 Å thick, with its lowest 50% of atoms held and Si outermost. In rev-vdW-DF2 it had the lowest surface energy of 37 endings of 9 low-index faces that aren't polar, each in its smallest cell, at chemical potentials midway between those of the film's equilibria with its two neighbouring solids. In rev-vdW-DF2's tests of this slab with Cl, CO and an adatom, a finer k-mesh than the energies' moved an energy of adsorption by up to 0.02 eV (1.4%), and more held layers by 0.11 eV (9.7%), where the percentages are of those energies' mean size.", "method": "Plane-wave PAW DFT. rev-vdW-DF2 made the structures and vibrations, from starts that learned potentials proposed, and r²SCAN+rVV10, optB88-vdW and RPBE are single points on those structures. optB88-vdW is close kin to rev-vdW-DF2, so their agreement shows little, and RPBE has no dispersion, so it binds large fragments too weakly. A star marks what is adsorbed. Each fragment is alone in its cell on a clean face, where a film that grows is crowded and rough. Energies are electronic, with no zero-point energy unless they say so. The slab is Pt48Si48, with its lowest 48 atoms held, in a cell of 1.58 nm² by 22.5 Å, with a dipole correction. Its k-mesh is 2×2 shifted for structures and 2×2 shifted for energies, which are extrapolated from a Gaussian smearing of 0.2 eV. Each energy had a search for lower electronic states. rev-vdW-DF2's also tested for a magnet, and the other methods have spin only where it found one. Free molecules and solids were relaxed in rev-vdW-DF2 too, in cells and meshes of their own, and each method has one cutoff for them and the slab. Atoms count as bonded within 1.22 times the sum of their covalent radii plus 0.1 Å, and hollows of different stacking aren't told apart. Wavenumbers are with the slab held still, so by the reduced mass the stretch of a bond to one of its atoms is too low, by up to about half where that atom is much the lighter.", "search": "The learned potential PET-MAD relaxed 32 starts, which were made by docking it at random sites. Another learned potential relaxed 48 more starts. DFT relaxed 4 of the proposed structures.", "known_errors": ["Against 9 binding energies of H, O and small molecules on Ru, Rh and Ir, derived from measurements, the mean absolute error was 0.33 eV (29% of the mean size) in rev-vdW-DF2, 0.49 (43%) in r²SCAN+rVV10, 0.33 (29%) in optB88-vdW and 0.29 (25%) in RPBE. In rev-vdW-DF2, all of them were too strong. RPBE's error is mostly that of NH₃ and two alkanes, which it binds too weakly or not at all. In rev-vdW-DF2, 7 differences between them of over 0.2 eV (0.61 on average) were 25% off, and 100% had the right sign. So rev-vdW-DF2 missed our pass mark (0.2 eV and 25%, with differences under 50% off and 85% right in sign). Trends between faces are barely tested. No measured case had a halogen, a precursor or a large ligand, or was on Mo or a compound.", "No measured case had B, Si, P, a bare cluster or a C–C scission, and the error in an energy of formation grows with each atom.", "A random 75 early fragments were searched again, about three times as hard and from another seed. In rev-vdW-DF2 that found a state over 0.1 eV lower (3% of a mean formation energy) in 6 of them, by at most 0.8 eV. The larger ones among them had had about 50 to 65 starts on PET-MAD, where later ones have 112."], "formation_energy_eV": {"reaction": "SiH4(g) → Si* + 2 H2(g)", "rev-vdW-DF2": 0.04, "r²SCAN+rVV10": 0.05, "optB88-vdW": 0.16, "RPBE": 0.24, "range": "0.20 eV, 163% of their mean size (0.12 eV without RPBE)", "signs": "agree"}, "in_rev-vdW-DF2": {"bonded": "Si to 1 Pt and 2 Si", "bonds_to_the_slab_Å": {"Si1–Si(s)": [2.38, 2.39], "Si1–Pt(s)": [2.59]}, "bader_charge_e": 0.37, "work_function_eV": {"clean": 5.07, "with_it": 4.96}, "d_band_centre_of_the_bonded_atoms_when_clean_eV": -3.28, "largest_move_of_a_slab_atom_Å": 0.09, "wavenumbers_cm-1": "104 249 273", "poses_and_their_eV_above_it_on_the_structures_mesh": [["Si to 1 Pt and 2 Si", 0.0], ["Si to 2 Pt and 1 Si", 0.11]], "structure_Å": "Si1 0.00 0.00 1.32; Pt(s) -0.59 0.61 -1.14; Si(s) -0.80 -1.78 -0.04; Si(s) 1.74 0.86 -0.07"}, "run_times": ["a search for a fragment's poses with the learned potential PET-MAD (97 atoms): 86 s on 16 vCPUs (Intel Xeon).", "relaxations with a learned potential, and not DFT (97 atoms): 4 s on one shared H100.", "rev-vdW-DF2 relaxation of a slab, 5 runs (96 to 97 atoms): 43 to 201 s each on 16 vCPUs (AMD EPYC).", "rev-vdW-DF2 single point on a slab, with a search for lower electronic states, 3 runs (96 to 97 atoms): 43 to 395 s each on 16 vCPUs (AMD EPYC).", "r²SCAN+rVV10 single point on a slab, with a search for lower electronic states, 2 runs (96 to 97 atoms): 187 to 204 s each on 16 vCPUs (AMD EPYC).", "optB88-vdW single point on a slab, with a search for lower electronic states, 2 runs (96 to 97 atoms): 34 to 54 s each on 16 vCPUs (AMD EPYC).", "RPBE single point on a slab, with a search for lower electronic states, 2 runs (96 to 97 atoms): 36 to 65 s each on 16 vCPUs (AMD EPYC, Intel Xeon).", "rev-vdW-DF2 force constants of an adsorbate by finite differences in the DFT code (97 atoms): 240 s on 16 vCPUs (Intel Xeon)."]}